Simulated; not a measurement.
{"material": "amorphous Co₅₆Hf₁₈P₁₄Fe₁₂", "nominal_atomic_percent": {"Co": 56.0, "Fe": 12.0, "Hf": 18.0, "P": 14.0}, "how_its_cells_were_made": "The learned potential PET-OMat-S 1.0 cooled 4 melts of about 100 atoms (starting temperature 2000 to 2200 K) at 22 to 24 K/ps, with its pressure corrected to DFT's, to 45% of their starting temperature, and then to 300 K in a few ps. VASP, in r²SCAN at one k-point, with collinear spin from a ferromagnetic start, then relaxed each glass's atoms and volume at 0 K. So fast a quench leaves more disorder than a real glass has, and the composition may really crystallise or unmix.", "cell": "Number 2 of 3. One cell's values scatter about the glass's.", "atoms_in_the_cell": {"Co": 56, "Fe": 12, "Hf": 18, "P": 14}, "structure": {"method": "A learned potential's quench, relaxed in r²SCAN by VASP.", "cubic_cell_side_angstrom": 10.834, "positions_angstrom": {"Co": [[10.3, 6.85, 7.59], [7.57, 9.1, 10.65], [8.08, 10.36, 7.03], [5.45, 7.5, 7.22], [6.71, 7.16, 1.08], [10.35, 4.96, 10.64], [10.79, 9.44, 2.48], [8.6, 6.03, 1.93], [9.84, 3.23, 8.98], [8.79, 0.02, 1.49], [9.66, 2.58, 0.41], [2.47, 5.61, 1.84], [7.23, 1.27, 2.83], [2.92, 1.76, 4.83], [7.92, 3.57, 2.11], [10.03, 2.51, 5.41], [2.61, 1.01, 9.49], [6.11, 0.26, 0.86], [3.67, 9.55, 10.62], [1.07, 8.57, 7.44], [9.92, 9.22, 8.83], [3.2, 3.91, 6.06], [7.61, 3.66, 6.22], [2.27, 10.58, 3.45], [9.3, 7.77, 4.05], [4.75, 5.37, 0.94], [6.67, 1.32, 7.49], [9.1, 7.14, 10.52], [6.4, 2.24, 9.84], [4.24, 10.14, 4.72], [0.61, 9.15, 4.79], [3.35, 9.3, 8.23], [8.9, 5.34, 8.56], [7.54, 8.67, 5.5], [2.0, 2.07, 2.71], [3.25, 3.4, 0.36], [0.07, 1.03, 9.13], [0.71, 4.92, 8.57], [1.09, 3.01, 9.97], [2.91, 3.57, 8.53], [4.93, 4.42, 9.69], [9.03, 1.84, 7.34], [9.87, 2.17, 2.91], [4.14, 9.67, 2.28], [2.5, 5.48, 10.14], [2.0, 7.98, 3.16], [9.7, 8.64, 6.3], [8.22, 6.43, 6.22], [2.07, 10.55, 5.94], [5.71, 9.8, 6.66], [7.06, 7.03, 3.68], [5.33, 3.35, 7.58], [1.79, 5.62, 6.62], [6.55, 5.46, 7.95], [6.27, 3.33, 3.86], [0.64, 1.0, 4.44]], "Fe": [[10.16, 4.63, 6.56], [5.59, 2.96, 1.25], [0.25, 6.73, 5.21], [8.65, 8.42, 1.95], [0.51, 7.13, 9.69], [4.04, 5.53, 7.74], [6.54, 0.8, 5.22], [10.47, 10.81, 6.77], [1.22, 9.55, 10.18], [2.55, 7.48, 0.45], [1.14, 3.7, 1.35], [4.84, 1.14, 3.37]], "Hf": [[3.6, 1.0, 1.02], [0.12, 6.9, 1.71], [3.83, 3.85, 3.1], [4.5, 7.17, 2.75], [0.46, 0.8, 1.04], [7.75, 7.95, 8.3], [7.38, 4.85, 10.69], [1.12, 2.41, 7.12], [3.04, 8.0, 5.83], [6.57, 9.65, 3.09], [9.16, 10.63, 4.28], [5.65, 5.43, 5.41], [0.93, 3.92, 4.24], [4.93, 7.14, 9.78], [3.98, 0.97, 7.06], [8.77, 4.99, 4.24], [8.49, 0.51, 9.56], [5.63, 10.37, 9.18]], "P": [[2.58, 5.99, 4.21], [6.38, 5.2, 2.56], [9.88, 9.32, 0.2], [1.58, 10.63, 8.08], [5.49, 8.11, 5.0], [7.58, 3.36, 8.41], [2.52, 7.16, 8.45], [9.97, 4.31, 1.99], [4.35, 2.22, 9.48], [5.51, 8.95, 0.74], [7.63, 1.9, 0.76], [4.96, 2.75, 5.43], [2.06, 9.49, 1.49], [8.15, 2.37, 4.42]]}}, "density": {"method": "The volume that VASP's r²SCAN gave after the learned potential's quench.", "known_error": "Against 31 measured amorphous metals it was 3% high on average, and its root-mean-square error in a change was 9%.", "g_per_cm3": 9.95}}